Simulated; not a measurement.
{"film": "NiAl", "face": "NiAl(100)", "precursor": "Ni(CO)4", "co_reactants": ["AlH(CH3)2"], "about": "A calculated cycle of thermal atomic layer deposition (ALD), in growth on one face of the film itself, so it says nothing of nucleation on another material. Its values are calculated, and use a measurement only where they say so. The precursor and the process may never have been tried, and volatility wasn't calculated. * marks an adsorbed species, (g) a gas and (s) a solid. Formulas show which atoms are joined, and no multiple bonds.", "caveat": "In rev-vdW-DF2's tests of this slab with Cl, CO and an adatom, a finer k-mesh than the energies' moved an energy of adsorption by up to 0.02 eV (1.4%), a wider cell (where the site was the same) by 0.007 eV (0.4%), and more held layers by 0.03 eV (1.9%), where the percentages are of those energies' mean size.", "series": ["Thermal ALD on NiAl(100) with AlH(CH3)2, in which the metal's precursor changes", "Thermal ALD on NiAl(100) from Ni(CO)4, in which the co-reactant changes", "Thermal ALD from Ni(CO)4 and AlH(CH3)2, in which the film or its face changes"], "conditions": "Ni(CO)4 at 10 Pa for 2 s, then AlH(CH3)2 at 100 Pa for 10 s, each followed by 5 s in vacuum. Single AlH(CH3)2 units are in equilibrium with larger molecules, which are taken to land as such units with no barrier.", "method": {"slab": "The slab was cut from the crystal at rev-vdW-DF2's lattice (a = 2.881 Å), and is 8.6 Å thick, with its lowest 57% of atoms held and Al outermost. In rev-vdW-DF2 its surface energy is 26% above that of the lowest face that was tried, (110), at chemical potentials midway between those of the film's equilibria with its two neighbouring solids.", "dft": "Plane-wave PAW DFT in our DFT code. Each adsorbed fragment and each step was calculated alone on a slab about 11 to 14 Å wide. Learned potentials proposed poses and paths, and rev-vdW-DF2 gave the structures and the adsorbates' harmonic vibrations. r²SCAN+rVV10, optB88-vdW and RPBE are single points on those. optB88-vdW is close kin to rev-vdW-DF2, so their agreement shows little. RPBE has no dispersion, and can leave a molecule unbound on those structures, which acts as a false barrier to its landing, so its kinetics means little for bulky precursors.", "network": "The steps were listed by rule: the loss of each ligand, the scissions of small fragments, chosen transfers of H and of ligands, and the ways to volatile products. A step outside that list may be faster. A metal complex or silane that any of our cycles doses is taken only in the pose in which it lands, even where a step makes it on the face. Some have a form that is lower by 0.2 to about 2 eV, so such a step can be far too slow. No step here joins C* to C2*, which can matter. The co-reactant by itself runs on all this cycle's steps, which depend on the precursor's ligands, so its own deposit, and whether growth counts as self-limited, can differ greatly between cycles on one face.", "rates": "Harmonic transition-state theory, on the adsorbates' own modes less a saddle's lowest, with those under 50 cm⁻¹ raised to that, and ideal gases with their full entropy. There's no tunnelling, and equivalent paths count once. Diffusion and a molecule's landing in its adsorbed state are assumed to have no barrier. An atom joins or leaves a solid, with no barrier, as a bare adatom. On a flat face a lone one usually lies well above the solid, so the last ligand may leave more easily at a real step or island. A metal atom can also do so with one of the face's O, as at a kink, and in a further run with one halogen. Either can give etching, which may or may not be real. Where DFT's layers of a compound film's own elements, or of Al or Zn, gather into islands, atoms also pass straight between those and the solids, which can speed etching as well as growth, though a step's values are a lone adatom's. Other atoms first have to leave theirs.", "simulation": "Our own mean-field rate equations, with 15 sites a nm² and nothing fitted to measurements, ran from the clean face for up to 100 cycles. Residues can go on building up for thousands, so even a growth that isn't marked as still changing may later fall, or stop. By-products never return, one with a metal, Si or B but no C or H leaves no faster than its vapour pressure in that functional allows (where it isn't also a reactant, and the calculated solids and 100 Pa of O2 can make it up; RPBE's is often many powers of ten above the others', and can give false etching), and the face keeps its structure. In a cycle, residues stay on top and block the face, and a solid that their chemical potentials favour is only noted. The precursor was also run by itself, on the steps that all its cycles on this face share, and once more with its metal's carbides, nitrides, oxides and phosphides free to grow and one atomic layer of the film within reach. Any carbon of its own can also become graphite, with no barrier, in a third such run, and in no other. In those three its own O, and its N except on a nitride, are crowded as its other fragments are. No other solid has a surface of its own, so the model can miss the growth of an oxide that ends a real window. The cycles ended sooner only where they repeated exactly, or were very slow to integrate. Any others are marked as still changing if their deposit varied by over 5% plus 0.005 atoms a nm² in the last 30, unless they swing. A swing's mean can depend on the time steps. The metal and each calculated compound of the film's two elements can grow, with no barrier to nucleation or to mixing, though a bare metal atom reaches a compound only through its pure solid, and one atomic layer of the earlier film can react in each cycle, or in the whole of a reactant's run by itself. Many windows rest on that depth. Bare foreign adatoms that are under 1e-20 a site name no solid, unless the face also holds islands of them, or bare carbon chains.", "crowding": "A fragment's binding weakens as in DFT's layers of it, or of one with the same two or more atoms other than H, and steeply beyond the densest, which a small cell can make too sharp for a large ligand. Any other, and NH3, is raised by the layer's spreading pressure times its van der Waals footprint, and if it's volatile by at most its binding. Any attraction in DFT's layers is left out, unless single atoms gather into islands. A gas with a calculated vapour pressure counts as volatile above 1e-4 Pa, a sharp switch that can itself start or stop the growth. Only this cycle's own layers lend their curves, so another cycle on this face may crowd the same fragment differently. A molecule that may lie on top of the layer takes almost no room, so one that evaporates slowly can pile up past a layer. A metal complex's saddle is raised as its reactants are, and any other by the mean of its two sides. There are no hydrogen bonds between unlike species, so NH3 and H2O are hindered too much. In 5678 of our rev-vdW-DF2 calculations of a fragment or a saddle in a layer of another, made after this rule was chosen, the mean rise was 0.52 eV, and 0.80 eV by this rule, whose mean error was 0.50 eV (77% of the rises' mean size). 40% of those layers were of O, CO, Cl or F, and 75% on pure metals. A full layer can jam, since a step's products need their whole size in it, which can give a false lack of growth. Growth can be very sensitive to those sizes: making one residue 7% smaller cut one cycle's a hundredfold, and giving fragments that differ only in H their own sizes, in place of one, moved some onsets by over 200 K, in several functionals alike. The model also assumes that H crowds only H, that bare metal atoms crowd only each other, that a co-reactant's own O, N, halogen, Si, B, Al or Zn species crowd only each other (but for O beside a halide or oxide precursor), and that all the rest crowd each other. In DFT's layers those groups do crowd each other. The assumption stands in for a real layer's defects and for reactions on top of it, so the groups' amounts can add up to more than a real face holds. One further run has a single group."}, "checks_against_measurements": ["This model missed our pass mark against published processes (70% of each outcome right, and temperatures within 50 K, better than guessing their median and 75% in order). So did an earlier version, whose cases guided its changes. It ran at its own doses, on flat faces, and is fitted to no case, but wasn't built blind to any. Growth counted, self-limited or not, at any temperature that the paper tried, unless one foreign solid stayed favoured. The figures are rev-vdW-DF2's. Its new cases are too few for a pass. Of 6 processes that grew the metal, it grew it in 3, but all of those are just old cases with one more dose. In 6 that grew an oxide or a nitride, it grew no metal, but nothing else either. For 7 precursors, its temperatures of decomposition were a mean 219 K from the published ones (42% of the absolute temperature; +162 K with its sign), or 120 K (23%; +40 K) if their carbon can become graphite, against 85 K for guessing their median. Many of the published ones are only upper bounds, and one is disputed. On the old cases, which are no test of the changes, it grew the metal in 19 of the 24 that did (RPBE in 4, and rev-vdW-DF2 in 2 if every adsorbate crowds every other), and wrongly in 3 of the 11 that didn't. It was off by 78 K (16%; +58 K) in 18 lowest reported temperatures of growth, against 47 K for guessing, and by 267 K (50%; +255 K) in 8 of decomposition, or 126 K (24%; +37 K) with graphite, against 86 K. Temperatures outside 50 to 650 °C count as those ends, and without graphite 9 of the 15 precursors didn't decompose below 650 °C. Most of the processes that grew the metal burn the ligands of Ru, Rh or Ir, and none confirms the model's growth from a chloride, or of a silicide or an aluminide.", "The model also missed our pass mark on published processes for Co, Cu, Ni, Pt, W and four nitrides, with no silicide or aluminide among them. They were listed beforehand, but the model was then changed after runs on closely related cycles, and a few weren't calculated. In rev-vdW-DF2 it grew the metal in 13 of 15 that did (7 if every adsorbate crowds every other, and 4 in RPBE), though two of those were only a Cu precursor's own decomposition. The count stayed at 13 until more of nitrogen's steps were added, which made it 14, but that came after these results had been seen, so the gain is no test. It grew the metal in just 2 of 12 more that had been set aside as poorer tests. It grew a conducting nitride in 2 of 10 that did, and only from 450 °C. Of 28 that gave an oxide, another nitride or nothing, it wrongly grew the conductor in 11 (4 with that crowding), and nothing in 14. With O₂ or O₃ as the only co-reactant, all 12 processes of Co, Cu, Ni and W really gave oxides, but it gave the metal in 7. It was off by a mean 122 K (23% of the absolute temperature; +89 K with its sign) in 11 lowest reported temperatures of growth, most of all on the nitrides, against 79 K for guessing their median. In 11 temperatures of decomposition, many only bounds and none on Cu or Ni, it was off by 264 K (51%; +264 K), or 135 K (26%; +84 K) with graphite, against 66 K. Those figures count as 650 °C the 2 that didn't grow below that, and the 7 that didn't decompose (1 with graphite).", "Against the tabulated enthalpies of 26 whole reactions of 12 precursors (halides, carbonyls and RuO₄), for each molecule of precursor, the mean absolute error was 1.57 eV (47% of the mean size) in rev-vdW-DF2, 1.59 (47%) in r²SCAN+rVV10, 1.94 (57%) in optB88-vdW and 1.76 (52%) in RPBE. Every one was too far uphill in every method, so the methods' spread doesn't show this error. VASP repeated three of them in all but RPBE, and was a further 0.05 to 0.36 eV uphill (2% to 13% of the error). In rev-vdW-DF2, 93 differences between them of over 0.3 eV (5.1 on average) were 15% off, and 95% had the right sign. So rev-vdW-DF2 missed our pass mark (0.5 eV and 15%). For 3 that burn two precursors' ligands, the mean absolute error was 5.53 eV (8.9% of the mean size) in rev-vdW-DF2, 4.46 (7.1%) in r²SCAN+rVV10, 5.67 (9.1%) in optB88-vdW and 4.88 (7.8%) in RPBE. So rev-vdW-DF2 missed our pass mark (the same).", "Against 15 barriers of small molecules on Ru, Rh, Ir and NiAl, derived from measurements (three are those of functionals that match molecular beams, one of them RPBE), the mean absolute error was 0.41 eV (46% of the mean size) in rev-vdW-DF2, 0.50 (55%) in r²SCAN+rVV10, 0.35 (39%) in optB88-vdW and 0.16 (18%) in RPBE. On average rev-vdW-DF2 put the 7 from the gas 0.56 eV (77%) too low, the 5 splittings on the surface 0.29 eV (31%) too low and the 3 recombinations 0.28 eV (22%) too high. In rev-vdW-DF2, 29 differences between them of over 0.2 eV (0.87 on average) were 58% off, and 86% had the right sign. So rev-vdW-DF2 missed our pass mark (0.2 eV and 25%, with differences under 50% off and 85% right in sign). RPBE met it. Trends between faces are barely tested. No measured case had a halogen, a precursor or a large ligand, or was on Mo or a silicide.", "Against 9 binding energies of H, O and small molecules on Ru, Rh and Ir, derived from measurements, the mean absolute error was 0.33 eV (29% of the mean size) in rev-vdW-DF2, 0.49 (43%) in r²SCAN+rVV10, 0.33 (29%) in optB88-vdW and 0.29 (25%) in RPBE. In rev-vdW-DF2, all of them were too strong. RPBE's error is mostly that of NH₃ and two alkanes, which it binds too weakly or not at all. In rev-vdW-DF2, 7 differences between them of over 0.2 eV (0.61 on average) were 25% off, and 100% had the right sign. So rev-vdW-DF2 missed our pass mark (0.2 eV and 25%, with differences under 50% off and 85% right in sign). Trends between faces are barely tested. No measured case had a halogen, a precursor or a large ligand, or was on Mo or a compound."], "this_network": {"fragments": 46, "steps": {"with a saddle": 62, "with no saddle on their lowest proposed path": 3, "with an estimated top": 4}, "layers": 13}, "how_steps_are_given": "Each functional's list is the reaction energy and the barrier (electronic, in eV), and log10 of the rate constant per second at 200, 300 and 400 °C. All are for the bare face, and count from reactants that lie apart, so crowding changes them. A rate is the constant times each reactant's coverage, and a landing's is for one site at its dose's pressure. The bonds and the prefactor are rev-vdW-DF2's, and the prefactor goes with the electronic barrier at 300 °C. The lists of fastest steps rank only scissions, chosen transfers and desorption, and not additions or most other reverse steps, which may be faster.", "cycle": {"simulation": "rev-vdW-DF2's at 100 °C", "outcome": "the cycles deposit an excess of the co-reactant's metal, off the film's composition, with solid C favoured; the co-reactant by itself, from the clean face, goes on depositing its own metal", "its last cycle's balance for each Ni atom, to two figures, without traces but with side reactions, which an endless supply of gas can make huge": "Ni(CO)4(g) + 6.7 [AlH(CH3)2]2(g) + 2200 AlH(CH3)2(g) → 0.016 Ni2Al3(s) + 0.96 NiAl3(s) + 730 Al(s) + 1500 Al(CH3)3(g) + 4 CO(g) + 1100 H2(g)", "route": "One closed route along that cycle's net flows, for one unit of NiAl3. Others run beside it, so its net reaction needn't be the balance.", "net": {"reaction": "Ni(CO)4(g) + 9 AlH(CH3)2(g) → NiAl3(s) + 6 Al(CH3)3(g) + 4 CO(g) + 9/2 H2(g)", "electronic energy, and free energy at 200, 300 and 400 °C with each gas at 1 bar, in eV": {"rev-vdW-DF2": [-2.88, -4.75, -5.15, -5.53], "r²SCAN+rVV10": [-3.2, -5.07, -5.47, -5.85], "optB88-vdW": [-2.53, -4.4, -4.8, -5.18], "RPBE": [-2.65, -4.52, -4.92, -5.3]}, "agreement": "The functionals agree on the sign at 300 °C, where they differ by up to 0.67 eV, or 13% of its mean size.", "by_other_methods": {"about": "Enthalpy at 298 K, partly from measurement. The gases and the solid's free atoms are in each method, in Gaussians, with rev-vdW-DF2's vibrations. The atoms condense by their elements' measured enthalpies of sublimation (CRC Handbook, 2000), and a compound forms from its elements in rev-vdW-DF2. It has no spin–orbit coupling, whose lowering of a heavy atom would put deposition further downhill. No rate or simulation uses it. Against the tabulated enthalpies of 12 reductions of gaseous halides and oxides by H₂, the mean absolute error was 0.46 eV (20% of the mean size) in ωB97M-V, 0.55 (23%) in ωB97M(2) and 0.35 (15%) in CCSD(T). So ωB97M-V missed our pass mark (0.5 eV and 15%). On the 26 reactions by which the slabs' methods were checked, the mean absolute error was 0.72 eV (21% of the mean size) in ωB97M-V, 0.85 (25%) in ωB97M(2) and 0.32 (9.4%) in CCSD(T). On the 3 that burn ligands, the mean absolute error was 1.68 eV (2.7% of the mean size) in ωB97M-V, 1.68 (2.7%) in ωB97M(2) and 0.32 (2.1%) in CCSD(T) (on the 1 that gave a value). No scored case had Rh or Ir. The double hybrid ωB97M(2) can break down on Ni and Co complexes: it gives 4.0 eV for Ni(CO)4 → Ni + 4 CO, over twice CCSD(T)'s 1.9. No scored case had Co.", "enthalpy_at_25_°C_eV": {"CCSD(T)": -3.75, "ωB97M-V": -4.56, "ωB97M(2)": -1.35}}}, "doses": [{"dose": "Ni(CO)4", "sum": "Ni(CO)4(g) → Ni(CO)* + 3 CO(g)", "steps": [{"step": "Ni(CO)4(g) → Ni(CO)4*", "rev-vdW-DF2": [-2.13, 0.0, 3.8, 3.7, 3.7], "r²SCAN+rVV10": [-2.44, 0.0, 3.8, 3.7, 3.7], "optB88-vdW": [-2.21, 0.0, 3.8, 3.7, 3.7], "RPBE": [-0.58, 0.0, 3.8, 3.0, 2.3]}, {"step": "Ni(CO)4* → Ni(CO)3* + CO*", "note": "Its lowest proposed path had no saddle. Any further barrier is the height of a pose on that path over the lowest one.", "rev-vdW-DF2": [-1.05, 0.0, 13.0, 13.1, 13.1], "r²SCAN+rVV10": [-1.05, 0.05, 12.6, 12.7, 12.8], "optB88-vdW": [-1.03, 0.0, 13.0, 13.1, 13.1], "RPBE": [-1.06, 0.0, 13.0, 13.1, 13.1], "log10_prefactor": 13.1}, {"step": "Ni(CO)3* → Ni(CO)2* + CO*", "rev-vdW-DF2": [-1.46, 0.01, 12.5, 12.5, 12.5], "r²SCAN+rVV10": [-1.73, 0.0, 12.6, 12.6, 12.6], "optB88-vdW": [-1.47, 0.02, 12.4, 12.4, 12.5], "RPBE": [-1.16, 0.0, 12.6, 12.6, 12.6], "bonds_at_the_saddle": "Ni–C 2.12 Å", "log10_prefactor": 12.6}, {"step": "Ni(CO)2* → Ni(CO)* + CO*", "rev-vdW-DF2": [-0.27, 0.73, 5.2, 6.6, 7.5], "r²SCAN+rVV10": [-0.2, 0.92, 3.3, 4.9, 6.1], "optB88-vdW": [-0.36, 0.66, 6.0, 7.2, 8.0], "RPBE": [0.09, 0.73, 5.2, 6.6, 7.5], "bonds_at_the_saddle": "Ni–C 2.69 Å", "log10_prefactor": 13.0}, {"step": "CO* → CO(g)", "times": "3", "rev-vdW-DF2": [1.83, 1.83, -2.1, 1.2, 3.5], "r²SCAN+rVV10": [2.04, 2.04, -4.4, -0.7, 1.9], "optB88-vdW": [1.85, 1.85, -2.3, 1.0, 3.4], "RPBE": [1.1, 1.1, 5.6, 7.6, 8.9], "log10_prefactor": 17.3}]}, {"dose": "AlH(CH3)2", "sum": "9 AlH(CH3)2(g) + Ni(CO)* → NiAl3(s) + 6 Al(CH3)3(g) + CO(g) + 9/2 H2(g)", "steps": [{"step": "AlH(CH3)2(g) → AlH(CH3)2*", "times": "9", "rev-vdW-DF2": [-2.17, 0.0, 3.7, 4.8, 4.9], "r²SCAN+rVV10": [-2.44, 0.0, 2.7, 4.1, 4.8], "optB88-vdW": [-2.15, 0.0, 3.6, 4.7, 4.9], "RPBE": [-1.47, 0.0, 4.6, 5.0, 4.9]}, {"step": "AlH(CH3)2* → Al(CH3)2* + H*", "times": "6", "rev-vdW-DF2": [-0.11, 0.43, 9.4, 10.1, 10.6], "r²SCAN+rVV10": [-0.07, 0.52, 8.3, 9.2, 9.9], "optB88-vdW": [-0.13, 0.42, 9.4, 10.1, 10.6], "RPBE": [-0.17, 0.42, 9.4, 10.1, 10.6], "bonds_at_the_saddle": "Al–H 3.35 Å", "log10_prefactor": 13.8}, {"step": "AlH(CH3)2* → AlH(CH3)* + CH3*", "times": "3", "rev-vdW-DF2": [-0.66, 0.0, 12.6, 12.6, 12.6], "r²SCAN+rVV10": [-0.63, 0.02, 12.4, 12.4, 12.4], "optB88-vdW": [-0.71, 0.0, 12.7, 12.7, 12.7], "RPBE": [-0.81, 0.0, 12.7, 12.7, 12.6], "bonds_at_the_saddle": "Al–C 2.36 Å", "log10_prefactor": 12.6}, {"step": "AlH(CH3)* → AlH* + CH3*", "times": "3", "rev-vdW-DF2": [-0.22, 0.72, 4.8, 6.0, 6.9], "r²SCAN+rVV10": [-0.16, 0.81, 3.7, 5.2, 6.2], "optB88-vdW": [-0.27, 0.71, 4.9, 6.1, 7.0], "RPBE": [-0.18, 0.88, 3.0, 4.6, 5.7], "bonds_at_the_saddle": "Al–C 3.27 Å", "log10_prefactor": 12.3}, {"step": "Al(CH3)2* + CH3* → Al(CH3)3*, with no saddle by assumption", "times": "6", "note": "Many starts of Al(CH3)3* fell apart as they relaxed on the learned potential PET-MAD, so the simulation lets it split and rejoin with no saddle, beside any path that has one. DFT didn't test that.", "reaction_energy_eV": {"rev-vdW-DF2": 0.74, "r²SCAN+rVV10": 0.69, "optB88-vdW": 0.77, "RPBE": 0.96}}, {"step": "Al(CH3)3* → Al(CH3)3(g)", "times": "6", "rev-vdW-DF2": [1.49, 1.49, 3.5, 6.1, 7.9], "r²SCAN+rVV10": [1.74, 1.74, 0.9, 3.9, 6.0], "optB88-vdW": [1.47, 1.47, 3.7, 6.2, 8.0], "RPBE": [0.5, 0.5, 13.0, 13.1, 13.1], "log10_prefactor": 19.2}, {"step": "Ni(CO)* → Ni* + CO*", "rev-vdW-DF2": [0.23, 1.1, 1.2, 3.2, 4.6], "r²SCAN+rVV10": [0.27, 1.28, -0.7, 1.7, 3.3], "optB88-vdW": [0.16, 1.06, 1.6, 3.6, 4.9], "RPBE": [0.59, 1.1, 1.2, 3.2, 4.6], "bonds_at_the_saddle": "Ni–C 2.65 Å", "log10_prefactor": 12.9}, {"step": "AlH* → Al* + H*", "times": "3", "rev-vdW-DF2": [-0.28, 0.42, 8.7, 9.4, 10.0], "r²SCAN+rVV10": [-0.34, 0.47, 8.2, 9.1, 9.7], "optB88-vdW": [-0.27, 0.46, 8.3, 9.1, 9.7], "RPBE": [-0.15, 0.58, 7.0, 8.1, 8.8], "bonds_at_the_saddle": "Al–H 2.79 Å", "log10_prefactor": 13.2}, {"step": "CO* → CO(g)", "values": "as above"}, {"step": "2 H* → H2*", "times": "9/2", "rev-vdW-DF2": [1.0, 1.2, 0.7, 2.9, 4.5], "r²SCAN+rVV10": [1.13, 1.35, -0.9, 1.6, 3.4], "optB88-vdW": [1.07, 1.28, -0.2, 2.2, 3.9], "RPBE": [0.84, 1.16, 1.1, 3.3, 4.8], "bonds_at_the_saddle": "H–H 0.83 Å", "log10_prefactor": 13.5}, {"step": "H2* → H2(g)", "times": "9/2", "rev-vdW-DF2": [0.04, 0.04, 11.3, 11.2, 11.1], "r²SCAN+rVV10": [0.03, 0.03, 11.4, 11.3, 11.2], "optB88-vdW": [0.05, 0.05, 11.2, 11.1, 11.0], "RPBE": [0.0, 0.0, 11.7, 11.5, 11.4], "log10_prefactor": 11.5}, {"step": "Ni* → Ni(s)", "reaction_energy_eV": {"rev-vdW-DF2": 0.21, "r²SCAN+rVV10": -0.05, "optB88-vdW": 0.28, "RPBE": 0.38}}, {"step": "1/3 Ni(s) + Al* → 1/3 NiAl3(s)", "times": "3", "reaction_energy_eV": {"rev-vdW-DF2": -0.03, "r²SCAN+rVV10": -0.04, "optB88-vdW": 0.03, "RPBE": -0.04}}]}]}, "competing_reactions": {"fastest_steps_of_each_reactant_and_ligand": {"Ni(CO)4*": [{"step": "Ni(CO)4* → Ni(CO)3* + CO*", "values": "as above"}, {"step": "Ni(CO)4* → Ni(CO)4(g)", "rev-vdW-DF2": [2.13, 2.13, -3.7, 0.2, 2.9], "r²SCAN+rVV10": [2.44, 2.44, -7.0, -2.5, 0.6], "optB88-vdW": [2.21, 2.21, -4.6, -0.5, 2.3], "RPBE": [0.58, 0.58, 12.8, 13.1, 13.1], "log10_prefactor": 18.9}], "AlH(CH3)2*": [{"step": "AlH(CH3)2* → AlH(CH3)* + CH3*", "values": "as above"}, {"step": "AlH(CH3)2* → Al(CH3)2* + H*", "values": "as above"}, {"step": "AlH(CH3)2* → AlH(CH3)2(g)", "rev-vdW-DF2": [2.17, 2.17, -4.7, -0.8, 1.9], "r²SCAN+rVV10": [2.44, 2.44, -7.5, -3.2, -0.1], "optB88-vdW": [2.15, 2.15, -4.4, -0.6, 2.1], "RPBE": [1.47, 1.47, 2.8, 5.3, 7.1], "log10_prefactor": 18.3}], "CO*": [{"step": "CO* → C* + O*", "rev-vdW-DF2": [-1.71, 0.45, 8.3, 9.1, 9.7], "r²SCAN+rVV10": [-1.8, 0.53, 7.5, 8.4, 9.1], "optB88-vdW": [-1.84, 0.38, 9.0, 9.7, 10.2], "RPBE": [-1.76, 0.46, 8.1, 9.0, 9.6], "bonds_at_the_saddle": "C–O 2.03 Å", "log10_prefactor": 13.0}, {"step": "CO* → CO(g)", "values": "as above"}], "CH3*": [{"step": "CH3* → CH2* + H*", "rev-vdW-DF2": [-0.2, 1.3, -0.3, 1.8, 3.4], "r²SCAN+rVV10": [-0.18, 1.35, -0.9, 1.4, 2.9], "optB88-vdW": [-0.26, 1.34, -0.7, 1.5, 3.0], "RPBE": [-0.08, 1.41, -1.5, 0.8, 2.5], "bonds_at_the_saddle": "C–H 1.59 Å", "log10_prefactor": 13.2}, {"step": "CH3* → CH3(g)", "rev-vdW-DF2": [2.71, 2.71, -12.1, -7.3, -4.0], "r²SCAN+rVV10": [2.61, 2.61, -11.1, -6.5, -3.3], "optB88-vdW": [2.72, 2.72, -12.2, -7.4, -4.1], "RPBE": [2.31, 2.31, -7.9, -3.9, -1.0], "log10_prefactor": 16.5}]}, "the_precursor_alone": {"about": "One dose and purge of the precursor on the clean face at 400 °C, in rev-vdW-DF2's simulation.", "gases_given_off_less_taken_up_per_nm2": {"CO(g)": 7000, "Ni(CO)4(g)": -1800}, "left_on_each_nm2": {"Ni*": 12, "O*": 5.2, "C*": 5.2}, "one_of_its_routes": "Ni(CO)4(g) → Ni(s) + 4 CO(g)", "steps": [{"step": "Ni(CO)4(g) → Ni(CO)4*", "values": "as above"}, {"step": "Ni(CO)4* → Ni(CO)3* + CO*", "values": "as above"}, {"step": "Ni(CO)3* → Ni(CO)2* + CO*", "values": "as above"}, {"step": "Ni(CO)2* → Ni(CO)* + CO*", "values": "as above"}, {"step": "Ni(CO)* → Ni* + CO*", "values": "as above"}, {"step": "CO* → CO(g)", "times": "4", "values": "as above"}, {"step": "Ni* → Ni(s)", "values": "as above"}]}, "by_thermodynamics": {"about": "Each reactant's most favourable overall reaction by itself or with the film, whatever its rate, among the calculated solids and this network's gases, by rev-vdW-DF2's free energy at 300 °C.", "Ni(CO)4": {"reaction": "49/6 NiAl(s) + Ni(CO)4(g) → 11/6 Ni5Al3(s) + 4/3 Al2O3(s) + 4 C(s)", "electronic energy, and free energy at 200, 300 and 400 °C with each gas at 1 bar, in eV": {"rev-vdW-DF2": [-13.51, -11.48, -11.09, -10.68], "r²SCAN+rVV10": [-14.37, -12.34, -11.94, -11.54], "optB88-vdW": [-14.27, -12.24, -11.84, -11.44], "RPBE": [-9.69, -7.66, -7.27, -6.86]}, "agreement": "The functionals agree on the sign at 300 °C, where they differ by up to 4.67 eV, or 44% of its mean size."}, "AlH(CH3)2": {"reaction": "2 NiAl(s) + AlH(CH3)2(g) → Ni2Al3(s) + 1/4 C(s) + 7/4 CH4(g)", "electronic energy, and free energy at 200, 300 and 400 °C with each gas at 1 bar, in eV": {"rev-vdW-DF2": [-2.04, -1.97, -1.98, -1.99], "r²SCAN+rVV10": [-2.14, -2.07, -2.08, -2.09], "optB88-vdW": [-1.98, -1.91, -1.92, -1.93], "RPBE": [-1.93, -1.87, -1.88, -1.88]}, "agreement": "The functionals agree on the sign at 300 °C, where they differ by up to 0.20 eV, or 10% of its mean size."}}, "decomposition_in_the_gas": {"method": "Single points in Gaussian bases in our DFT code, on PBE0-D3(BJ) structures, for the single steps that a search with the learned potential OrbMol-v2 found likeliest. Saddles have transition-state theory's rates, and bonds that break without one a ceiling, from rejoining at every collision. The rates are for 10 Pa of the vapour in 100 Pa of N2, and are forward ones alone, so less is lost where the products rejoin. Surfaces, chains and routes of several steps aren't counted, and can be far faster. Against 5 measured rates of silanes' and aluminium alkyls' eliminations at high pressure, the rates were off by a mean factor of 18.1 in ωB97M-V, 19.8 in PBE0-D3(BJ) and 86.0 in r²SCAN-D4. As free-energy barriers, in ωB97M-V, 8 differences between them of over 0.2 eV (0.68 on average) were 29% off, and 100% had the right sign. So ωB97M-V missed our pass mark (tenfold, with differences under 50% off and 85% right in sign). No transition metal's rate was checked, nor the slowing at low pressure. These rates aren't in the simulation.", "Ni(CO)4": {"fastest_at_400_°C": "Ni(CO)4 → Ni(CO)3 + CO", "doubts": ["Some of these results are doubtful; see the notes after them."], "log10 of a ceiling on the calculated channels' forward rate per second at 200, 300 and 400 °C": {"ωB97M-V": [4.4, 5.4, 6.0], "PBE0-D3(BJ)": [3.4, 4.7, 5.5], "r²SCAN-D4": [1.8, 3.6, 4.7], "ωB97M(2)": [0.3, 2.5, 3.9], "CCSD(T)": [2.6, 4.2, 5.1]}, "notes_on_the_results": {"doubts": ["ωB97M-V's energy of Ni(CO)4 → Ni(CO)3 + CO is 29 kJ/mol below CCSD(T)'s 131 (both electronic), so the main value is unsure."]}}, "AlH(CH3)2": {"fastest_at_400_°C": "AlH(CH3)2 → AlH(CH3) + CH3", "log10 of a ceiling on the calculated channels' forward rate per second at 200, 300 and 400 °C": {"ωB97M-V": [-20.9, -14.0, -9.5], "PBE0-D3(BJ)": [-19.9, -12.5, -7.8], "r²SCAN-D4": [-18.8, -11.5, -6.9], "ωB97M(2)": [-21.1, -13.9, -9.3], "CCSD(T)": [-20.2, -13.2, -8.7]}, "notes_on_the_results": {"doubts": ["The splitting of Al2H2(CH3)4 or Al3H3(CH3)6 isn't counted as decomposition. In ωB97M-V, under 0.1% of the formula units in 10 Pa are single AlH(CH3)2 at 100 °C, and 99.9% at 400 °C. The total lacks their reactions with each other, and the oligomers' own channels."]}}}}, "simulated_growth": {"about": "Simulated every 25 °C. Growth is the metal's atoms a nm² in the last cycle, and counts from 0.15. It's unlimited, as in chemical vapour deposition, if it's over 30 or if a dose of the precursor by itself still deposits over a quarter as much after 200 to 1,900 s of it, on the shared steps, which lack any traps or routes that this cycle's add. That deposit may then still be changing, by tenfold or more. What one reactant deposits otherwise is named at about that share, and etching is a net loss of the metal. Such rates assume an endless supply of gas. Self-limited growth needn't be saturated, since the cycle may clear the residues that stop a reactant by itself. A window is where growth is self-limited, the metal's share of the deposit is within 9 at.% of the film's, the precursor doesn't go on depositing with its residues, and no foreign solid is named. One is named only if it's favoured at the end of every dose (in unlimited growth, of the precursor's), among the elements and the incomplete set of compounds, nearly all binary, that were calculated. The face also has to hold over one atom a nm² of each of its foreign elements, even if only in whole ligands, so a solid may be favoured within a window too. Of several, the one that gains most for each of its atoms is named, though another may be more stable. Where the cycles swing, and no solid passes that test in all of them, one that passes it in over half of them is named. All four functionals put every checked deposition from a halide, a carbonyl or RuO4 too far uphill, by about half of its enthalpy's mean size, so a lack of growth, or etching, may be false even where they agree.", "doubt": "Any metal from the precursor by itself grows at this compound face's rates, though it would soon cover the face, so such growth may be false. The precursor's carbon has no sink in the model's main runs, so any that stays shuts the face, and limits the growth by assumption. A lack of deposition by the precursor alone, or a window's upper end, is therefore no sign that it's stable. In the other limit, if its carbon can also become graphite with no barrier, which may be too easy, the precursor alone first goes on depositing at 125 °C in rev-vdW-DF2. Only bare C atoms and chains become graphite, so any other fragments can jam the face, and delay that by over 100 K. Near or below the simulated amounts of O*, DFT's layers rebuild the face or react, so their saturation is unsure, and a real face may go on reacting.", "rev-vdW-DF2": {"outcomes": {"50 to 75 °C": "the cycles deposit an excess of the co-reactant's metal, with solid C favoured; the co-reactant by itself, from the clean face, goes on depositing its own metal", "100 °C": "the cycles deposit an excess of the co-reactant's metal, off the film's composition, with solid C favoured; the co-reactant by itself, from the clean face, goes on depositing its own metal", "125 °C": "unlimited growth, off the film's composition, with solid C favoured; the co-reactant by itself, from the clean face, goes on depositing its own metal; the precursor by itself deposits more if its residues can form Ni3C (which is unstable to its elements at 300 °C, and so stands for an impure film)", "150 to 175 °C": "the cycles deposit an excess of the co-reactant's metal, with solid C favoured; the co-reactant by itself, from the clean face, goes on depositing its own metal; the precursor by itself deposits more if its residues can form Ni3C (which is unstable to its elements at 300 °C, and so stands for an impure film)", "200 °C": "unlimited growth, off the film's composition, with solid C favoured; the co-reactant by itself, from the clean face, goes on depositing its own metal", "225 to 250 °C": "unlimited growth, off the film's composition, with solid C favoured; the co-reactant by itself, from the clean face, goes on depositing its own metal; the precursor by itself deposits more if its residues can form Ni3C (which is unstable to its elements at 300 °C, and so stands for an impure film)", "275 to 300 °C": "the cycles deposit an excess of the co-reactant's metal, with solid Al2O3 favoured; the co-reactant by itself, from the clean face, goes on depositing its own metal; the precursor by itself deposits more if its residues can form Ni3C (which is unstable to its elements at 300 °C, and so stands for an impure film)", "325 °C": "the cycles deposit an excess of the co-reactant's metal, with solid Al2O3 favoured; the co-reactant by itself, from the clean face, goes on depositing its own metal", "350 to 550 °C": "the cycles deposit an excess of the co-reactant's metal, with solid C favoured; the co-reactant by itself, from the clean face, goes on depositing its own metal", "575 to 650 °C": "unlimited growth, off the film's composition, with solid C favoured; the co-reactant by itself, from the clean face, goes on depositing its own metal"}, "°C": [100, 150, 200, 250, 300, 350, 400], "Ni in a cycle": [0.93, 0.033, 0.29, 0.81, 0.0054, 0, 0], "Al in a cycle": [680, 8000, 54000, 220000, 560000, 840000, 1000000], "Ni from the precursor alone, with no sink for its carbon": [0.13, 5.1, 72, 95, 1.9, 8.2, 41], "the same if its residues can form solids": [0.16, 6.9, 73, 200, 7.0, 0.84, 0.36], "Ni from the precursor alone, if its residues can form solids, and its carbon graphite, with no barrier": [0.13, 5.5, 68, 200, 6.9, 0.84, 0.36], "atoms from AlH(CH3)2 alone, in one dose after a long exposure of the clean face": [680, 8000, 54000, 220000, 560000, 840000, 1000000], "still_changing_in_the_last_cycle": "125 °C", "C left in broken ligands by its first dose": [1.6, 2.3, 2.2, 2.5, 2.9, 4.8, 5.2]}, "r²SCAN+rVV10": {"outcomes": {"50 °C": "no growth of NiAl, with solid C favoured", "75 °C": "no growth of NiAl, with solid C favoured; the co-reactant by itself, from the clean face, goes on depositing its own metal", "100 to 125 °C": "the cycles deposit an excess of the co-reactant's metal, with solid C favoured; the co-reactant by itself, from the clean face, goes on depositing its own metal", "150 to 175 °C": "unlimited growth, off the film's composition, with solid C favoured; the co-reactant by itself, from the clean face, goes on depositing its own metal; the precursor by itself deposits more if its residues can form Ni3C (which is unstable to its elements at 300 °C, and so stands for an impure film)", "200 to 250 °C": "unlimited growth, off the film's composition, with solid Al2O3 favoured; the co-reactant by itself, from the clean face, goes on depositing its own metal; the precursor by itself deposits more if its residues can form Ni3C (which is unstable to its elements at 300 °C, and so stands for an impure film)", "275 to 375 °C": "unlimited growth, off the film's composition, with solid C favoured; the co-reactant by itself, from the clean face, goes on depositing its own metal; the precursor by itself deposits more if its residues can form Ni3C (which is unstable to its elements at 300 °C, and so stands for an impure film)", "400 to 475 °C": "the cycles deposit an excess of the co-reactant's metal, with solid Al2O3 favoured; the co-reactant by itself, from the clean face, goes on depositing its own metal", "500 to 550 °C": "the cycles deposit an excess of the co-reactant's metal, with solid C favoured; the co-reactant by itself, from the clean face, goes on depositing its own metal", "575 to 650 °C": "unlimited growth, off the film's composition, with solid C favoured; the co-reactant by itself, from the clean face, goes on depositing its own metal"}, "°C": [100, 150, 200, 250, 300, 350, 400], "Ni in a cycle": [0.0053, 0.42, 0.34, 2.5, 10, 13, 0], "Al in a cycle": [3.2, 140, 2800, 29000, 140000, 470000, 1000000], "Ni from the precursor alone, with no sink for its carbon": [0, 0.15, 1.9, 10, 110, 36, 27], "the same if its residues can form solids": [0, 0.18, 2.6, 17, 170, 100, 4.2], "Ni from the precursor alone, if its residues can form solids, and its carbon graphite, with no barrier": [0, 0.15, 2.6, 17, 170, 98, 4.2], "atoms from AlH(CH3)2 alone, in one dose after a long exposure of the clean face": [3.1, 140, 2600, 29000, 140000, 470000, 1000000], "still_changing_in_the_last_cycle": "50, 175 and 500 °C", "C left in broken ligands by its first dose": [1.1, 1.5, 2.0, 2.7, 2.7, 2.7, 4.2], "at_75_°C_where_the_cycles_give_no_growth": {"left_on_each_nm2": {"Al*": 11, "AlH2(CH3)*": 8.1, "H*": 7.7, "Ni(CO)*": 4.8}, "most_limiting_step": "Ni(CO)* → Ni* + CO*, in the dose and purge of AlH(CH3)2. Its barrier on the bare face is 1.28 eV. Made ten times faster both ways, it raises the growth a few cycles later from 0.00036 to 0.0036, the most of 19 tried that pile up no residue. Over the last 20 of 200 more cycles the mean growth is 0.0036 with that haste, and 0.00036 without. It makes a bare adatom, which real growth may not need."}}, "optB88-vdW": {"outcomes": {"50 °C": "the cycles deposit an excess of the co-reactant's metal, with solid C favoured; the co-reactant by itself, from the clean face, goes on depositing its own metal", "75 °C": "growth, off the film's composition, with solid C favoured; the co-reactant by itself, from the clean face, goes on depositing its own metal", "100 °C": "unlimited growth, off the film's composition, with solid C favoured; the co-reactant by itself, from the clean face, goes on depositing its own metal; the precursor by itself deposits more if its residues can form Ni3C (which is unstable to its elements at 300 °C, and so stands for an impure film)", "125 to 150 °C": "the cycles deposit an excess of the co-reactant's metal, with solid C favoured; the co-reactant by itself, from the clean face, goes on depositing its own metal; the precursor by itself deposits more if its residues can form Ni3C (which is unstable to its elements at 300 °C, and so stands for an impure film)", "175 to 250 °C": "unlimited growth, off the film's composition, with solid C favoured; the co-reactant by itself, from the clean face, goes on depositing its own metal; the precursor by itself deposits more if its residues can form Ni3C (which is unstable to its elements at 300 °C, and so stands for an impure film)", "275 °C": "the cycles deposit an excess of the co-reactant's metal, off the film's composition, with solid C favoured; the co-reactant by itself, from the clean face, goes on depositing its own metal; the precursor by itself deposits more if its residues can form Ni3C (which is unstable to its elements at 300 °C, and so stands for an impure film)", "300 to 325 °C": "the cycles deposit an excess of the co-reactant's metal, with solid Al2O3 favoured; the co-reactant by itself, from the clean face, goes on depositing its own metal; the precursor by itself deposits more if its residues can form Ni3C (which is unstable to its elements at 300 °C, and so stands for an impure film)", "350 °C": "the cycles deposit an excess of the co-reactant's metal, with solid Al2O3 favoured; the co-reactant by itself, from the clean face, goes on depositing its own metal", "375 to 575 °C": "the cycles deposit an excess of the co-reactant's metal, with solid C favoured; the co-reactant by itself, from the clean face, goes on depositing its own metal", "600 to 650 °C": "unlimited growth, off the film's composition, with solid C favoured; the co-reactant by itself, from the clean face, goes on depositing its own metal"}, "°C": [100, 150, 200, 250, 300, 350, 400], "Ni in a cycle": [0.33, 0.054, 1.1, 3.5, 0.013, 0, 0], "Al in a cycle": [100, 1300, 9800, 48000, 140000, 260000, 350000], "Ni from the precursor alone, with no sink for its carbon": [0.32, 10, 28, 1.6, 0.2, 0.73, 5.5], "the same if its residues can form solids": [0.43, 16, 100, 11, 0.6, 0.23, 0.12], "Ni from the precursor alone, if its residues can form solids, and its carbon graphite, with no barrier": [0.35, 13, 120, 11, 0.6, 0.23, 0.12], "atoms from AlH(CH3)2 alone, in one dose after a long exposure of the clean face": [100, 1300, 9800, 48000, 140000, 260000, 350000], "still_changing_in_the_last_cycle": "100 to 150 °C", "C left in broken ligands by its first dose": [2.2, 3.2, 3.0, 3.9, 4.4, 5.2, 5.2]}, "RPBE": {"outcomes": {"50 °C": "the cycles deposit an excess of the co-reactant's metal, with solid C favoured; the co-reactant by itself, from the clean face, goes on depositing its own metal", "75 to 100 °C": "no growth of NiAl, with solid C favoured", "125 °C": "growth, with solid C favoured; the co-reactant by itself, from the clean face, goes on depositing its own metal", "150 to 225 °C": "the cycles deposit an excess of the co-reactant's metal, with solid C favoured; the co-reactant by itself, from the clean face, goes on depositing its own metal", "250 to 325 °C": "the cycles deposit an excess of the co-reactant's metal, with solid C favoured; the co-reactant by itself, from the clean face, goes on depositing its own metal; the precursor by itself deposits more if its residues can form Ni3C (which is unstable to its elements at 300 °C, and so stands for an impure film)", "350 to 650 °C": "the cycles deposit an excess of the co-reactant's metal, with solid C favoured; the co-reactant by itself, from the clean face, goes on depositing its own metal"}, "°C": [100, 150, 200, 250, 300, 350, 400], "Ni in a cycle": [0.13, 0.11, 0.013, 0, 0, 0, 0], "Al in a cycle": [0.13, 4.0, 67, 790, 6200, 31000, 64000], "Ni from the precursor alone, with no sink for its carbon": [0, 0, 0.029, 0.33, 0.5, 0.4, 0.4], "the same if its residues can form solids": [0, 0, 0.031, 0.41, 1.1, 0.3, 0.25], "Ni from the precursor alone, if its residues can form solids, and its carbon graphite, with no barrier": [0, 0.023, 0.021, 0.056, 0.14, 0.26, 0.21], "atoms from AlH(CH3)2 alone, in one dose after a long exposure of the clean face": [0.091, 3.8, 65, 790, 6200, 31000, 64000], "still_changing_in_the_last_cycle": "150 °C", "earlier_cycles_that_did_grow_where_the_last_doesn't,_if_ten_or_more": {"100 °C": 33}, "C left in broken ligands by its first dose": [1.5, 1.6, 1.7, 1.9, 1.9, 1.8, 1.7], "at_100_°C_where_the_cycles_give_no_growth": {"left_on_each_nm2": {"Ni*": 7.6, "Al(CH3)*": 6.6, "Ni(CO)*": 2.3, "H*": 1.8}, "most_limiting_step": "None was confirmed. Making Al(CH3)* → Al* + CH3* ten times faster both ways raises the growth a few cycles later from 0.13 to 1.2, the most of 15 tried that pile up no residue, but that gain fades. Over the last 20 of 200 more cycles the mean growth is 0.035 with that haste, and 0.13 without. No other step was followed so long."}}, "rev-vdW-DF2, if every adsorbate crowds every other": {"50 to 75 °C": "no growth of NiAl, with solid C favoured", "100 °C": "growth, off the film's composition, with solid C favoured; the co-reactant by itself, from the clean face, goes on depositing its own metal", "125 °C": "growth, off the film's composition, with solid C favoured; the co-reactant by itself, from the clean face, goes on depositing its own metal; the precursor by itself deposits more if its residues can form Ni3C (which is unstable to its elements at 300 °C, and so stands for an impure film)", "150 to 250 °C": "unlimited growth, off the film's composition, with solid C favoured; the co-reactant by itself, from the clean face, goes on depositing its own metal; the precursor by itself deposits more if its residues can form Ni3C (which is unstable to its elements at 300 °C, and so stands for an impure film)", "275 °C": "unlimited growth, off the film's composition, with solid C favoured; a dose converts or removes nearly all of the main solid within reach, so the amounts may depend on that assumed depth; the co-reactant by itself, from the clean face, goes on depositing its own metal; the precursor by itself deposits more if its residues can form Ni3C (which is unstable to its elements at 300 °C, and so stands for an impure film)", "300 °C": "unlimited growth, off the film's composition, with solid C favoured; a dose converts or removes nearly all of the main solid within reach, so the amounts may depend on that assumed depth; the co-reactant by itself, from the clean face, goes on depositing its own metal", "325 to 400 °C": "unlimited growth, off the film's composition, with solid C favoured; a dose converts or removes nearly all of the main solid within reach, so the amounts may depend on that assumed depth; the co-reactant by itself, from the clean face, goes on depositing its own metal; the precursor by itself deposits more if its residues can form Ni3C (which is unstable to its elements at 300 °C, and so stands for an impure film)", "425 °C": "unlimited growth, off the film's composition, with solid C favoured; a dose converts or removes nearly all of the main solid within reach, so the amounts may depend on that assumed depth; the co-reactant by itself, from the clean face, goes on depositing its own metal", "450 to 650 °C": "unlimited growth, off the film's composition, with solid C favoured; the co-reactant by itself, from the clean face, goes on depositing its own metal"}}, "one_simulated_cycle": {"about": "Cycle 100 of rev-vdW-DF2's simulation at 100 °C, on each nm². Only the largest amounts are given.", "doses": [{"dose": "Ni(CO)4", "gases_given_off_less_taken_up": {"CO(g)": 3.1, "Ni(CO)4(g)": -0.93, "H2(g)": 0.33, "Al(CH3)3(g)": 0.15}, "left_after_its_purge": {"Al*": 12, "Al(CH3)*": 6.5, "H*": 3.4, "Ni(CO)*": 3.0, "O*": 2.0, "C*": 2.0}, "change_in_solids": {"Al(s)": -1.1, "NiAl3(s)": 0.31}}, {"dose": "AlH(CH3)2", "gases_given_off_less_taken_up": {"AlH(CH3)2(g)": -2000, "Al(CH3)3(g)": 1400, "H2(g)": 1000, "[AlH(CH3)2]2(g)": -6.2, "CO(g)": 0.59, "CH4(g)": 0.031, "AlH2(CH3)(g)": 0.012}, "left_after_its_purge": {"Al*": 12, "Al(CH3)*": 6.5, "H*": 4.0, "Ni(CO)*": 2.4, "O*": 2.0, "C*": 2.0}, "change_in_solids": {"Al(s)": 680, "NiAl3(s)": 0.59}}]}, "simulated_window_up_to_400_°C": {"rev-vdW-DF2": "none", "r²SCAN+rVV10": "none", "optB88-vdW": "none", "RPBE": "none", "agreement": "No functional has one.", "rev-vdW-DF2, if every adsorbate crowds every other": "none"}}